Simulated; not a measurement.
{"formula": "Mn2Pd4Cu3", "space_group": "C2/m", "property": "relaxed structure and formation energy", "method": {"name": "r²SCAN", "program": "dft", "known_error": "On magnetic metals in our tests, it missed measured formation enthalpies by 0.08 eV per atom and volumes by 2% on average. Its competing phases and elements may have used any of our builds. Put on one zero, their energies agreed within 0.13 meV per atom in nine of ten, but about one magnetic run in fifty ended in another state."}, "notes": ["A learned potential took the relaxation's first steps, and DFT finished it. No distortion of lower symmetry was looked for, except any that an order of spins or orbitals brings, so the crystal may be unstable against one.", "The hull is built from a list of measured and predicted phases of these elements, in the same method. Most of those were relaxed by a learned potential and then loosely by DFT, which in a few left the potential's cell as it was.", "In our tests the cohesive energies of 22 transition metals missed by 0.4 eV per atom on average, and a compound carries its elements' errors in proportion.", "The states at the Fermi level are averaged over about 0.1 eV.", "A label such as Pd1 counts that element's sites, in the structure's order.", "The formation energy is relative to antiferromagnetic δ-Mn (lower in r²SCAN than its usual form), fcc Pd (ferromagnetic in r²SCAN, unlike the real metal; the moments lower that metal by about 10 meV per Pd atom) and fcc Cu.", "Our list of phases has no other structure of this formula, so none was compared.", "r²SCAN can give a metal moments that are too large, or that the real one lacks, and can choose the wrong order."], "structure": {"cell": {"a": 8.292, "b": 3.879, "c": 8.019, "beta": 106.29}, "sites": [["Mn", "4i", 0.3257, 0, 0.7758], ["Pd", "4i", 0.0137, 0, 0.3374], ["Pd", "4i", 0.3372, 0, 0.1133], ["Cu", "2a", 0, 0, 0], ["Cu", "4i", 0.3396, 0, 0.449]], "relaxed_in": "r²SCAN", "before_relaxation": {"source": "a calculated one from the Alexandria database", "space_group": "C2/m", "cell": {"a": 8.308, "b": 3.941, "c": 8.052, "beta": 105.21}, "sites": [["Mn", "4i", 0.3266, 0, 0.7759], ["Pd", "4i", 0.0117, 0, 0.3356], ["Pd", "4i", 0.3367, 0, 0.1121], ["Cu", "2a", 0, 0, 0], ["Cu", "4i", 0.3389, 0, 0.4497]]}}, "values": {"formation_energy_eV_per_atom": -0.296, "energy_above_hull_meV_per_atom": 29, "cohesive_energy_eV_per_atom": 4.13, "band_gap_eV": 0.0, "states_at_fermi_level_per_eV_per_atom": 0.27, "unenhanced_sommerfeld_coefficient_mJ_per_K2_per_mol_of_atoms": 0.64, "density_g_per_cm3": 9.74, "volume_Å3_per_atom": 13.75, "magnetic_order": "antiferromagnetic", "kind_of_order_is_decided_in_this_method": true, "net_moment_μB_per_formula_unit": 0.0, "dimensions_of_bonding": 3, "is_polar": false, "nearest_neighbours_Å": {"Cu–Cu": 2.55, "Pd–Cu": 2.6, "Mn–Pd": 2.65}, "neighbours": {"Mn": "7 Pd at 2.65 to 2.70 Å and 5 Cu (1 at 2.66, 2 at 2.74 and 2 at 2.76 Å) [cuboctahedron]", "Pd1": "6 Cu at 2.60 to 2.71 Å, 3 Mn (2 at 2.65 and 1 at 2.70 Å) and 3 Pd (1 at 2.68 and 2 at 2.77 Å) [cuboctahedron]", "Pd2": "4 Mn (2 at 2.66 and 2 at 2.68 Å), 4 Cu (2 at 2.66 and 2 at 2.69 Å) and 4 Pd at 2.77 Å [cuboctahedron]", "Cu1": "8 Pd (4 at 2.66, 2 at 2.68 and 2 at 2.69 Å) and 4 Mn at 2.76 Å [cuboctahedron]", "Cu2": "3 Cu (1 at 2.55 and 2 at 2.71 Å), 6 Pd at 2.60 to 2.71 Å and 3 Mn (1 at 2.66 and 2 at 2.74 Å) [cuboctahedron]"}, "shortest_distances_of_other_pairs_Å": {"Mn–Mn": 3.88}, "lowest_mixture_of_other_formulas": [{"formula": "MnPd2Cu", "space_group": "P4/mmm", "share_of_atoms": 0.667, "formation_energy_eV_per_atom": -0.364, "structure_is_from": "OQMD"}, {"formula": "PdCu3", "space_group": "P4/mmm", "share_of_atoms": 0.222, "formation_energy_eV_per_atom": -0.102, "structure_is_from": "the Materials Project"}, {"formula": "MnPd", "space_group": "P4/mmm", "share_of_atoms": 0.111, "formation_energy_eV_per_atom": -0.544, "structure_is_from": "the Materials Project"}], "energy_above_that_mixture_meV_per_atom": 29}, "notes_on_the_results": {"notes": ["Its electrons could fill whole bands, but these overlap the next by at least 0.74 eV."]}, "run_times": {"relaxation_and_ground_state": ["The learned potential PET-OMat, first guess at the structure, which DFT may not use (9 atoms): 7 s on 4 vCPUs (AMD EPYC).", "r²SCAN single point (9 atoms, 72 k-points, spin-polarised): 15 s on 4 vCPUs (AMD EPYC).", "r²SCAN single point, 14 runs (spin-polarised): from 13 s (9 atoms, 384 k-points, light settings) to 44 s (18 atoms, 192 k-points, light settings) on 16 vCPUs, summing to 5.9 min.", "r²SCAN relaxation, 3 runs (spin-polarised): from 12 s (9 atoms, 300 k-points, 5 steps) to 56 s (18 atoms, 405 k-points, 4 steps) on 16 vCPUs (AMD EPYC), summing to 91 s.", "r²SCAN single point with band energies (18 atoms, 405 k-points, bands at 282 k-points, spin-polarised): 99 s on 16 vCPUs (AMD EPYC).", "Together these used 2.4 vCPU-hours."]}}